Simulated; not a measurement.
{"formula": "Ba2AgAu3Ge4", "space_group": "P-4m2", "property": "Bader charges", "method": {"name": "r²SCAN, with Bader's analysis of the density", "program": "our DFT code", "known_error": "In our tests on over 100 crystals, our DFT code's and VASP's mean charges of an element differed by 0.01 e in the median, and by about 0.3 e at most, in perchlorates, where our DFT code's match a calculation with all the electrons."}, "notes": ["Sites are numbered by element in the order of the structure's list, and are given only where an element's atoms differ by 0.05 e or more.", "A Bader charge is not an oxidation state: in a salt it's usually smaller, and in an alloy it also counts how the atoms share the space.", "Our own script averages the atoms' charges, and gives any maximum of the density on a bond between two like atoms of a non-metal or metalloid to those atoms.", "Electrons between the atoms, as in an electride, count as an atom's unless the density has a maximum there.", "The values leave out spin–orbit coupling."], "values": {"mean_charges_e": {"Ba": 1.31, "Ag": -0.21, "Au": -0.83, "Ge": 0.02}, "charges_of_unlike_sites_e": {"Au1": -0.72, "Au2": -0.89, "Ge1": 0.15, "Ge2": 0.15, "Ge3": -0.1}, "mean_basin_volumes_Å3": {"Ba": 25.3, "Ag": 20.9, "Au": 25.5, "Ge": 20.0}}, "structure": {"cell": {"a": 4.611, "c": 10.718}, "sites": [["Ba", "2g", 0, 0.5, 0.2495], ["Ag", "1a", 0, 0, 0], ["Au", "1b", 0.5, 0.5, 0], ["Au", "2g", 0, 0.5, 0.6233], ["Ge", "1c", 0.5, 0.5, 0.5], ["Ge", "1d", 0, 0, 0.5], ["Ge", "2g", 0, 0.5, 0.8707]], "relaxed_in": "r²SCAN", "starting_structure": "a calculated one from the Alexandria database"}, "ground_state": {"method": "r²SCAN", "program": "our DFT code", "energy_above_hull_meV_per_atom": 21, "magnetic_order": "none"}, "run_times": {"this_property": ["Our DFT code, r²SCAN single point with Bader charges (10 atoms, 384 k-points): 58 s on 4 vCPUs (AMD EPYC)."]}}